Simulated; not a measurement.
{"title": "First ligand exchange, on amorphous InGaZnO₄ with 6.9 OH per nm²: MoF₆ binds at O–H and loses F as HF", "sort": "first ligand exchange", "process": "Steps of this sort occur in a precursor's half-cycle of atomic layer deposition. These molecules and this surface are one of many combinations that were calculated for comparison, and need not be a working process.", "equation": "O–H* + MoF₆ → O–MoF₅* + HF", "notation": "A star marks what is bound to the surface.", "surface": "amorphous InGaZnO₄ with 6.9 OH per nm²", "molecules": ["MoF₆, molybdenum hexafluoride", "HF, hydrogen fluoride"], "series": [{"series": "on several surfaces: MoF₆ binds at X–H and loses F as HF", "what_changes": "the surface", "here": "amorphous InGaZnO₄ with 6.9 OH per nm²"}, {"series": "on amorphous InGaZnO₄ with 6.9 OH per nm²: MF₆ binds at O–H and loses F as HF", "what_changes": "the central atom M", "here": "Mo"}, {"series": "on amorphous InGaZnO₄ with 6.9 OH per nm²: MoF₆ loses one F after another, the first as it arrives from the gas", "what_changes": "the number of ligands already lost", "here": 0}], "method": {"slab": "The slab was cut from a glass that the learned potential PET-MAD-S 1.6 quenched from the melt, and that r²SCAN+rVV10 relaxed to zero stress. Its lower part is held, and carries three split water molecules. That potential placed the water, and annealed the slab, and r²SCAN+rVV10 then chose among several forms. This is one patch of 1.2 nm² of one glass, whose sites differ from each other and from other patches'. For this record DFT relaxed all but the 49 held atoms of the slab's 105 (Ga₁₂In₁₂Zn₁₂H₁₄O₅₅), in a periodic cell of 10.83 by 10.76 Å at 88° (1.16 nm²) that is 27.5 Å high. Any DFT that went into making the slab beforehand, as for its lattice constants, was done in our DFT code, another plane-wave PAW code.", "dft": "Plane-wave PAW DFT in VASP 6.6.1, with a cutoff of 500 eV, the Γ point alone, Gaussian smearing of 0.01 eV and a dipole correction. Each gas is one molecule in a box, at the same cutoff. The PAW datasets are VASP's F_GW_new, Ga_d, H_GW, In_d, Mo_sv_GW, O_GW_new and Zn_GW, whose projectors are applied in real space on slabs. Structures were converged on r²SCAN+rVV10's own forces, to 0.03 eV/Å unless a doubt says otherwise, by our optimiser, in which a learned potential only chooses the next point. Each energy is then a single point from a fresh start, with its total moment held at a whole number. Where a closed shell on a slab had orbitals that polarise easily, or a narrow gap, a start with opposed moments was tried too, and a triplet if that won, if the gap was narrow or, in r²SCAN+rVV10, if one atom had filled and empty levels close together. A molecule with a small gap was tried at other total moments. Other methods began from r²SCAN+rVV10's moments, and on a slab kept an open shell's total. The lowest state is given, and that search can miss a lower one. The values in HSE06-D3(BJ), rev-vdW-DF2 and RPBE are such single points on r²SCAN+rVV10's structures, and not those methods' own minima or saddles. RPBE has no dispersion term, so can put a state that dispersion binds, as it does a large adsorbed molecule, far too high. Short launches in RPBE start each run, seed its spins, and print the charges of r²SCAN+rVV10's orbitals, which they then hold still. Their energies and forces, of which VASP can warn, aren't used.", "search": "Paths were searched with the potential PET-MAD (PET-MAD-S 1.6, learned from r²SCAN without spin), with D3(BJ) added. From 32 choices of reacting atoms it relaxed 336 poses with the bonds half made, tried to climb from 51 of them to saddles, and drove the bonds from 30 other starts, and found 28 paths, repeats included. The choices were of these sorts: at an OH bonded to one Ga, with that group's own hydrogen; at an OH bonded to two Zn, with that group's own hydrogen; at an OH bonded to one Ga and one In, with that group's own hydrogen; at an OH bonded to one Ga, with the proton of a neighbour, an OH bonded to one Ga; at an OH bonded to two Zn, with the proton of a neighbour, an OH bonded to one In and one Zn; at an OH bonded to one Ga, with the proton of a neighbour, an OH bonded to two Zn; at an OH bonded to one Ga and one In, with the proton of a neighbour, an OH bonded to one Ga and one In; at an OH bonded to one Ga and one In, with that group's own hydrogen, from a start that also touches an OH bonded to two Zn; and 3 more. A second learned potential made 186 further searches for saddles and relaxed 200 poses of the adsorbed gas. One of the lowest paths was then tried in DFT. A path, or another reaction altogether, may exist.", "zero_point_terms": "They are harmonic, from the vibrations of 13 atoms at and around the reacting bonds, with all the others held. Each is for r²SCAN+rVV10's own states, and needn't suit a method whose value is between others. DFT's are from central differences of 0.03 Å, which soften the turning of an X–H, so that a free H₂'s or HF's reads up to about 200i cm⁻¹. "}, "known_errors": ["This sort of step missed our check against measurements. Against 4 measured apparent activation energies, of silanes with silica's OH and of water with Al–CH₃, with zero-point terms added, r²SCAN+rVV10 was off by 0.27 eV on average (31% of their mean size), and too low in 2. On the same structures the error was 0.26 eV (30%) in HSE06-D3(BJ), 0.28 eV (33%) in rev-vdW-DF2, 0.48 eV (56%) in RPBE. Of 5 differences over 0.3 eV between those cases, r²SCAN+rVV10 had the right sign in 3, and was off by 0.45 eV (55%) on average. One reference was measured in supercritical CO₂, and one is our slope through two measured rates. No barrier of a metal precursor, or on a nitride, was checked. As a rough test of energies, one molecule's ligand exchanges in r²SCAN+rVV10 released this share of a whole cycle's measured heat, which includes the film's condensation: 72% for Al₂O₃. These checks, and any counts of repeated searches, are from calculations in our DFT code, another code. On our DFT code's structures for 81 cases, VASP's barriers and energies differed from that code's by a mean 0.016 eV in r²SCAN+rVV10 (1.4% of their mean size), by 0.009 eV or less in HSE06-D3(BJ) and RPBE (under 1%), and by 0.031 eV in rev-vdW-DF2 (3%). In the 38 quickest of 64 cases that were repeated whole, r²SCAN+rVV10's values differed by a median 0.013 eV (1%). But three of those searches ended with another path or site, and had values up to fourfold, or 1.5 eV, apart.", "In 97 random steps of this kind, searched with one potential, a second search with twice the tries found a path more than 0.1 eV lower, or one with no barrier, in 16, where barriers averaged 0.9 eV. Three slower ones hadn't ended, and neither search can find a mechanism that wasn't among its routes.", "In our DFT code, a finer k-mesh moved barriers and reaction energies by under 0.01 eV on average (under 1%), and by 0.17 eV at most.", "Energies are electronic ones, extrapolated to no smearing, with no zero-point, thermal or entropy terms and no spin–orbit coupling. They hold for this slab and coverage, and the slab's size wasn't varied for this case."], "reacting_bonds": {"where_the_product's_search_began": "at an OH bonded to one Ga, with the proton of a neighbour, an OH bonded to one Ga", "bonds_to_form": ["H98–F108", "Mo106–O66"], "bonds_to_break": ["O97–H98"], "bonds_free_to_break_or_stay": ["Mo106–F108"]}, "outcome": "No path for this step was found, so the barrier is unknown. One search ended thus: “The search hadn't ended after 159 DFT calculations.” The product is the lowest that a separate search with the potential found, relaxed by DFT.", "values": [{"quantity": "barrier", "definition": "No path was found.", "eV": null}, {"quantity": "adsorption energy", "definition": "The energy of the adsorbed complex less that of the reactants apart. It's negative where the gas binds. The value includes a change of the surface's own, in which In63–O100, O67–Zn73 and O100–H101 parted. Places near the reacting sites were searched, and DFT also began from the lowest pose of a separate search over the whole face.", "eV": {"r²SCAN+rVV10": -2.34, "HSE06-D3(BJ)": -2.19, "rev-vdW-DF2": -1.83, "RPBE": -0.49}}, {"quantity": "reaction energy", "definition": "The energy of the products apart less that of the reactants apart. It's negative where the step releases energy.", "eV": {"r²SCAN+rVV10": -1.31, "HSE06-D3(BJ)": -1.2, "rev-vdW-DF2": -0.89, "RPBE": 0.41}}], "notes": ["HSE06-D3(BJ)'s exact exchange is on VASP's coarser grid (PRECFOCK = Fast). "], "states": {"about": "All of these are r²SCAN+rVV10's, unless a key names another method. An atom's number is its place in the cell, and a bonded neighbour is any atom within about 1.3 times the sum of the covalent radii, which at a saddle can be a mere contact. Energies count from the surface before the step, with any arriving gas far away. Stiff vibrations are the harmonic ones above 1300 cm⁻¹, of the atoms around the reacting bonds alone. A slab's gap and edges are those of the whole thin slab at its k-points, surface states and underside included, so they aren't the material's own. Where a molecule has no bound empty level, its LUMO is a state of its box. The dipole is the whole cell's, and is positive where its positive end is on top. Bader's charges are from VASP's smooth valence density, in basins that critic2 found, and in tests lay up to 0.23 e from those of our DFT code (about 6% of Si's, and 10% of H's). ", "in_order": [{"state": "the surface before the step", "is": "a minimum", "lengths_Å": {"O97–H98": 0.96}, "stiff_vibrations_per_cm": [3695, 3821], "bonded_neighbours_Å": {"O66": "H102 0.97, Ga81 1.79", "O97": "H98 0.96, Ga83 1.82", "H98": "O97 0.96"}, "bader_charges_e": {"O66": -1.27, "O97": -1.32, "H98": 0.66}, "gap_eV": {"r²SCAN+rVV10": 1.87, "HSE06-D3(BJ)": 3.01}, "band_edges_from_the_vacuum_eV": {"r²SCAN+rVV10": {"highest_filled": -5.86, "lowest_empty": -3.99}, "HSE06-D3(BJ)": {"highest_filled": -6.69, "lowest_empty": -3.68}}, "dipole_e_Å": -0.34}, {"state": "the arriving gas", "is": "a molecule of MoF₆", "lengths_Å": {"Mo106–F108": 1.83}, "bonded_neighbours_Å": {"Mo106": "F109 1.83, F112 1.83, F108 1.83, F107 1.83, F110 1.83, F111 1.83", "F108": "Mo106 1.83"}, "bader_charges_e": {"Mo106": 3.22, "F108": -0.54}, "homo_lumo_gap_eV": {"r²SCAN+rVV10": 4.85, "HSE06-D3(BJ)": 6.21}}, {"state": "the adsorbed complex", "is": "a minimum off the path, the lowest that was found with the gas whole, which may lie at another site", "energy_eV": -2.34, "lengths_Å": {"Mo106–F108": 1.96, "Mo106–O100": 1.75, "F112–In63": 2.19}, "stiff_vibrations_per_cm": [3761, 3767], "bonded_neighbours_Å": {"In63": "O68 2.03, O82 2.10, O76 2.19, O72 2.26, F112 2.19, F111 2.27", "O100": "Mo106 1.75, Zn73 2.05", "Mo106": "O100 1.75, F110 1.84, F109 1.87, F107 1.92, F108 1.96, F111 2.03, F112 2.09", "F108": "Mo106 1.96", "F112": "Mo106 2.09, In63 2.19"}, "bader_charges_e": {"In63": 2.02, "O100": -0.96, "Mo106": 3.08, "F108": -0.65, "F112": -0.71, "sum over the atoms from the gas": -0.74}, "gap_eV": {"r²SCAN+rVV10": 2.1, "HSE06-D3(BJ)": 3.15}, "dipole_e_Å": -1.09, "other_bonds_since_the_reactants": "Ga58–O67, In63–F111, In63–F112, Zn73–O100, O94–H101 and O100–Mo106 formed, and In63–O100, O67–Zn73 and O100–H101 parted"}, {"state": "the surface after the step", "is": "a minimum", "lengths_Å": {"Mo106–O66": 2.06}, "stiff_vibrations_per_cm": [3651], "bonded_neighbours_Å": {"O66": "H102 0.97, Ga81 1.97, Mo106 2.06", "O97": "Mo106 1.78, Ga83 1.92", "Mo106": "O97 1.78, O66 2.06, F109 1.84, F110 1.89, F107 1.91, F112 1.93, F111 2.14"}, "bader_charges_e": {"O66": -1.22, "O97": -0.97, "Mo106": 3.06}, "gap_eV": {"r²SCAN+rVV10": 1.31, "HSE06-D3(BJ)": 2.38}, "band_edges_from_the_vacuum_eV": {"r²SCAN+rVV10": {"highest_filled": -6.5, "lowest_empty": -5.2}, "HSE06-D3(BJ)": {"highest_filled": -7.34, "lowest_empty": -4.96}}, "dipole_e_Å": -0.81, "other_bonds_since_the_reactants": "Ga81–F111 and O97–Mo106 formed"}, {"state": "the leaving gas", "is": "a molecule of HF", "lengths_Å": {"H98–F108": 0.92}, "stiff_vibrations_per_cm": [4046], "bonded_neighbours_Å": {"H98": "F108 0.92", "F108": "H98 0.92"}, "bader_charges_e": {"H98": 0.75, "F108": -0.75}, "homo_lumo_gap_eV": {"r²SCAN+rVV10": 9.72, "HSE06-D3(BJ)": 10.72}}]}, "structures": {"about": "Positions in Å of the reacting groups and the atoms that hold them, with the vacuum along +z. The slab is periodic in its plane, so two bonded atoms may be printed a cell apart. The minima and saddles are r²SCAN+rVV10's.", "the surface before the step": "O66 7.01 6.11 17.54; Ga81 8.44 6.39 16.50; Ga83 7.02 9.18 15.57; O97 6.06 9.05 17.12; H98 5.97 9.88 17.58; H102 6.55 6.95 17.66", "the surface after the step": "O66 6.56 5.91 16.16; Ga81 8.45 6.36 16.43; Ga83 7.03 9.11 15.51; O97 6.04 8.45 17.01; H102 6.16 5.90 15.27; Mo106 5.46 6.88 17.61; F107 5.04 5.08 18.08; F109 5.67 7.16 19.42; F110 3.78 7.59 18.09; F111 7.52 6.57 18.11; F112 4.30 6.55 16.10"}, "notes_on_the_results": {"doubts": ["By the adsorbed complex, O100–H101 parted too. The equation doesn't show that, and the energies include it."]}, "run_times": ["search for the step's paths with the learned potential PET-MAD and D3(BJ), 2 runs (112 atoms): 6,728 to 8,243 s each on 16 vCPUs (AMD EPYC).", "first guesses at the step's saddles with the learned potential PET-MAD and D3(BJ), 2 runs (112 atoms): 448 to 456 s each on 16 vCPUs (AMD EPYC).", "searches for saddles and their ends with a learned potential, and not DFT, 6 runs (112 atoms): 44 to 716 s each on one shared H100.", "turning groups about their bonds, with no energies, 2 runs: 2 to 3 s each on 4 vCPUs (AMD EPYC, Intel Xeon).", "relaxations with a learned potential, and not DFT, 3 runs (110 to 112 atoms): 33 to 44 s each on one shared H100.", "checks of the proposed structures with the learned potential PET-MAD and D3(BJ), 3 runs (112 atoms): 65 to 887 s each on 8 vCPUs (AMD EPYC).", "r²SCAN+rVV10 relaxation in VASP, with the learned potential PET-MAD choosing the steps, 13 runs (105 to 112 atoms): 808 to 2,860 s each on 32 vCPUs (AMD EPYC, Intel Xeon).", "r²SCAN+rVV10 single point in VASP, after a rough start in RPBE, 13 runs (105 to 112 atoms): 643 to 1,122 s each on 32 vCPUs (AMD EPYC, Intel Xeon).", "r²SCAN+rVV10 relaxation of a molecule in VASP, with the learned potential PET-MAD choosing the steps, 2 runs (2 to 7 atoms): 60 to 239 s each on 8 vCPUs (AMD EPYC).", "r²SCAN+rVV10 single point of a molecule in VASP, after a rough start in RPBE, 2 runs (2 to 7 atoms): 94 to 152 s each on 8 vCPUs (AMD EPYC).", "r²SCAN+rVV10 search for saddles and their ends in VASP, with the learned potential PET-MAD choosing the steps, 2 runs (112 atoms): 86,445 to 86,451 s each on 32 vCPUs (AMD EPYC).", "search for the lowest product with the learned potential PET-MAD and D3(BJ) (112 atoms): 535 s on 16 vCPUs (AMD EPYC).", "relaxations with the learned potential PET-MAD and D3(BJ) (110 atoms): 162 s on 16 vCPUs (AMD EPYC).", "rev-vdW-DF2 single point of a molecule in VASP, after a rough start in RPBE, 2 runs (2 to 7 atoms): 36 to 116 s each on 8 vCPUs (AMD EPYC).", "RPBE single point of a molecule in VASP, after a rough start in RPBE, 2 runs (2 to 7 atoms): 16 to 37 s each on 8 vCPUs (AMD EPYC).", "HSE06-D3(BJ) single point of a molecule in VASP, after a rough start in RPBE, 2 runs (2 to 7 atoms): 23 to 59 s each on 8 vCPUs (AMD EPYC).", "rev-vdW-DF2 single point in VASP, after a rough start in RPBE, 3 runs (105 to 112 atoms): 623 to 832 s each on 16 vCPUs (AMD EPYC, Intel Xeon).", "RPBE single point in VASP, after a rough start in RPBE, 3 runs (105 to 112 atoms): 497 to 589 s each on 16 vCPUs (AMD EPYC, Intel Xeon).", "HSE06-D3(BJ) single point in VASP, after a rough start in RPBE, 3 runs (105 to 112 atoms): 1,147 to 1,743 s each on 32 vCPUs (AMD EPYC, Intel Xeon).", "r²SCAN+rVV10 force constants by finite differences in VASP, 3 runs (105 to 112 atoms): 5,291 to 17,768 s each on 32 vCPUs (AMD EPYC, Intel Xeon).", "r²SCAN+rVV10 force constants by finite differences in VASP, 2 runs (2 to 7 atoms): 232 to 2,374 s each on 8 vCPUs (AMD EPYC)."]}